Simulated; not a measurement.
{"material": "amorphous SiO₂/largely crystalline HfO₂ with an oxide layer of 75% Sr and 25% La", "family": "dipole layers between amorphous silica and largely crystalline hafnia", "design": {"dopant": "La", "codopant": "Sr", "share": 75}, "added_cations_1e14_per_cm2": {"La": 1.81, "Sr": 5.44}, "method": "Learned potentials made this structure. NEP89 quenched the two films, and PET-MAD relaxed them, and then, with every mass set to 25 u, melted the middle of the stack at 5000 K, held it at 3200 K for 4.5 ps, cooled it to 1400 K in 9 ps and then to 100 K, and relaxed it. r²SCAN at 500 eV (PAW, Γ point, dipole correction) then relaxed it for up to 12 steps, towards 0.12 eV/Å. Atoms tagged 0 stayed where the potentials put them, and those tagged 2 moved as one body. The undoped stacks' and crystalline oxides' values were calculated beforehand in the DFT code, with the same PAW files. A threshold shift is the vacuum step of a blank, which is the same stack with a layer of HfO₂, less this stack's.", "check_against_measurements": "This method missed its check: for six elements, differences between mean shifts were 0.32 V off, where 0.25 was allowed and predicting no change gives 0.44. That supports a large change's direction, and not its size. The other quantities are unchecked. Measured with Sr alone, in other stacks: the most negative of five caps of unknown dose (Kirsch et al., Applied Physics Letters, 2008), whose shifts were 0.25 to 0.6 V in size (Sivasubramani et al., VLSI Symposium 2007).", "limits": "There is no silicon channel, gate metal or fixed charge, and the layer was put at the interface by hand. The potentials have no explicit long-range electrostatics. PET-MAD's energies favour large dipoles more than r²SCAN's do, so it probably exaggerates differences between layers. The slab's free faces can set its gap. The melt's height is fixed by an assumed volume for each oxide, which the added thickness mostly repeats.", "note": "This is one small glass. Its step scatters from glass to glass by 0.6 to 1.2 V, depending on the layer, so only the mean of many is a prediction. A state's shares are as the DFT code divides it among the atoms, and another division would give other shares.", "zero_of_the_shifts": "The blank only adds HfO₂ to HfO₂, which should shift nothing, yet its vacuum step lies 0.26 ± 0.05 V from that of the stack with no layer, for an unknown cause. So the zero of these shifts is unsure by about that much, and those from the blank were mostly more negative than the measured ones.", "threshold_shift_of_all_cells_V": {"mean": -1.017, "standard_error": 0.077, "cells": 128, "mean_from_the_stack_with_no_layer": -0.752}, "r2SCAN": {"vacuum_step_hafnia_less_silica_eV": 0.414, "slab_gap_eV": 3.66, "highest_filled_state_shares": {"O": 0.96, "Si": 0.0, "Hf": 0.04, "Sr": 0.0, "La": 0.0}, "lowest_empty_state_shares": {"O": 0.54, "Si": 0.07, "Hf": 0.25, "Sr": 0.07, "La": 0.06}, "threshold_shift_V": -1.644, "largest_force_left_eV_per_angstrom": 0.107, "dopants": {"La": {"effective_coordination_number": 5.34, "oxygen_bond_angstrom": 2.455, "share_of_its_oxygens_on_Si": 0.18, "share_of_its_oxygens_on_Hf": 0.82}, "Sr": {"effective_coordination_number": 5.57, "oxygen_bond_angstrom": 2.526, "share_of_its_oxygens_on_Si": 0.46, "share_of_its_oxygens_on_Hf": 0.54}}, "Si_O_Si_bridges": 43, "oxygens_on_one_Si": 9, "O_O_bonds": 0}, "structure_from_the_learned_potentials": {"cell_angstrom": [10.5, 10.5, 29.0], "elements": "O Si O O Si Si O O O O O Si O Si O Si O O Si O O O O Si Si O Si O Si O Si O O O Si Si O O Si O O O Si O Si O Si Si Si O O O Si Si O O O Si O O O O O O O Si O O O O O O O O O Hf Hf O O O O O O O O Hf O O O O O O O Hf O O O O O O Hf Hf O O O O Hf O Hf Hf O O O Hf Hf O O O O Hf O O O Hf O Hf O O O Hf Hf Hf O Hf O Hf O Hf Hf Hf Hf O O Hf Sr O O O Sr La O O La Sr Sr O O Sr O Sr O", "tags": "10000011001001100010110110111100101010111001000100110000111000100000101021221112222212211222121221111221111112211112122111212222222222111122111111111111111111111", "positions_angstrom": [[8.304, 9.368, 9.572], [5.124, 1.172, 6.166], [5.323, 3.706, 8.504], [8.865, 1.651, 5.869], [7.66, 2.62, 6.388], [10.136, 1.412, 6.839], [4.949, 1.146, 12.622], [1.881, 9.778, 10.417], [8.237, 4.099, 6.135], [4.528, 6.225, 8.51], [10.208, 9.198, 11.608], [8.641, 9.618, 7.996], [7.549, 8.554, 5.144], [0.673, 0.014, 11.242], [0.889, 3.558, 10.08], [0.167, 6.698, 8.53], [8.772, 8.165, 7.294], [3.753, 8.69, 8.971], [3.019, 10.085, 9.348], [9.89, 0.076, 7.717], [7.134, 6.296, 13.849], [4.105, 0.55, 10.045], [0.75, 8.021, 7.734], [0.074, 7.601, 11.62], [2.275, 6.131, 13.08], [2.434, 0.303, 8.03], [7.13, 8.838, 10.544], [7.418, 7.966, 11.864], [2.26, 3.809, 10.938], [3.341, 4.576, 9.94], [5.025, 7.752, 8.554], [9.002, 6.321, 5.325], [6.274, 1.93, 10.298], [10.246, 2.674, 7.867], [7.666, 2.75, 11.269], [6.013, 2.256, 8.701], [6.951, 4.094, 11.715], [3.163, 4.462, 7.106], [10.262, 2.546, 9.561], [9.539, 6.834, 12.629], [6.244, 10.035, 11.122], [3.552, 1.296, 5.786], [1.809, 5.321, 6.804], [1.025, 0.652, 12.643], [9.44, 5.14, 6.354], [1.423, 5.681, 8.357], [2.34, 0.419, 6.42], [8.15, 7.414, 13.292], [8.935, 7.883, 5.685], [7.305, 10.165, 7.271], [1.528, 7.385, 12.301], [7.942, 1.78, 12.48], [4.047, 4.688, 8.498], [1.264, 8.144, 6.184], [5.156, 1.198, 7.804], [0.493, 4.634, 6.084], [6.171, 7.8, 9.704], [5.223, 0.806, 11.139], [0.009, 1.053, 10.16], [9.471, 5.82, 7.831], [0.996, 1.225, 6.014], [10.416, 8.448, 5.281], [8.434, 8.632, 14.311], [2.024, 6.709, 5.938], [6.22, 2.295, 5.676], [6.49, 9.203, 6.223], [7.465, 2.416, 7.992], [5.609, 8.139, 7.078], [10.399, 7.04, 10.085], [2.268, 9.375, 5.897], [8.812, 2.993, 10.162], [5.518, 10.246, 5.488], [4.536, 5.007, 23.806], [2.311, 0.182, 15.657], [7.02, 10.256, 22.038], [8.495, 3.256, 23.425], [9.771, 6.839, 19.455], [5.974, 8.503, 20.169], [1.884, 4.852, 12.148], [1.77, 3.253, 22.039], [4.538, 8.505, 23.803], [7.017, 3.257, 22.043], [9.743, 3.265, 21.838], [4.538, 1.506, 23.803], [5.435, 8.859, 15.319], [5.905, 5.007, 22.333], [4.496, 10.258, 21.846], [5.85, 6.574, 17.652], [8.467, 6.353, 18.006], [1.77, 6.753, 22.042], [2.096, 1.501, 23.853], [9.79, 1.508, 23.791], [0.4, 1.554, 20.236], [0.657, 5.004, 22.325], [10.129, 0.33, 17.295], [7.35, 8.508, 23.854], [2.095, 5.001, 23.855], [2.635, 3.189, 16.197], [3.644, 1.258, 17.697], [5.943, 1.354, 20.222], [1.614, 1.327, 17.079], [0.66, 8.502, 22.322], [4.492, 6.758, 21.847], [5.933, 5.141, 20.268], [1.622, 10.186, 18.519], [8.107, 1.098, 15.422], [8.854, 1.968, 16.936], [3.224, 7.074, 19.421], [4.329, 10.179, 16.498], [0.66, 1.502, 22.322], [7.351, 1.505, 23.853], [6.024, 10.026, 17.793], [7.952, 3.977, 19.191], [10.214, 10.348, 19.368], [6.023, 3.213, 19.577], [2.096, 8.504, 23.853], [0.591, 6.923, 17.909], [7.019, 6.756, 22.043], [1.773, 10.254, 22.036], [4.582, 2.865, 16.742], [8.588, 8.997, 19.144], [4.567, 3.883, 18.482], [9.789, 5.009, 23.799], [9.745, 3.207, 19.762], [9.79, 8.505, 23.794], [8.496, 6.754, 23.426], [4.49, 3.262, 21.848], [9.743, 6.757, 21.837], [7.348, 5.006, 23.856], [3.241, 3.252, 23.432], [8.497, 10.255, 23.423], [5.908, 1.506, 22.331], [9.746, 10.257, 21.837], [3.243, 10.252, 23.429], [3.331, 8.362, 16.912], [7.191, 4.866, 17.386], [0.184, 2.237, 15.646], [5.113, 6.808, 19.56], [3.242, 6.752, 23.432], [5.908, 8.507, 22.331], [6.917, 10.216, 19.504], [0.048, 5.057, 20.073], [0.499, 8.442, 20.075], [2.021, 8.195, 18.414], [2.872, 1.802, 13.719], [8.523, 1.213, 19.092], [8.627, 4.068, 16.224], [3.878, 6.421, 13.132], [6.641, 0.016, 13.886], [4.506, 6.757, 15.479], [2.953, 2.55, 11.522], [1.85, 5.896, 14.63], [0.665, 4.512, 16.202], [7.324, 3.668, 14.155], [5.617, 5.979, 11.585], [6.65, 2.719, 17.58], [0.154, 3.003, 18.01], [10.229, 0.012, 14.517], [4.988, 1.313, 15.422], [7.604, 8.397, 16.739], [5.677, 4.517, 15.858]]}, "structure_after_r2SCAN": {"cell_angstrom": [10.5, 10.5, 29.0], "elements": "O Si O O Si Si O O O O O Si O Si O Si O O Si O O O O Si Si O Si O Si O Si O O O Si Si O O Si O O O Si O Si O Si Si Si O O O Si Si O O O Si O O O O O O O Si O O O O O O O O O Hf Hf O O O O O O O O Hf O O O O O O O Hf O O O O O O Hf Hf O O O O Hf O Hf Hf O O O Hf Hf O O O O Hf O O O Hf O Hf O O O Hf Hf Hf O Hf O Hf O Hf Hf Hf Hf O O Hf Sr O O O Sr La O O La Sr Sr O O Sr O Sr O", "tags": "10000011001001100010110110111100101010111001000100110000111000100000101021221112222212211222121221111221111112211112122111212222222222111122111111111111111111111", "positions_angstrom": [[8.308, 9.417, 9.571], [5.124, 1.172, 6.166], [5.323, 3.706, 8.504], [8.865, 1.651, 5.869], [7.66, 2.62, 6.388], [10.136, 1.412, 6.839], [5.016, 1.288, 12.581], [1.94, 9.823, 10.436], [8.237, 4.099, 6.135], [4.528, 6.225, 8.51], [10.308, 9.176, 11.585], [8.641, 9.618, 7.996], [7.549, 8.554, 5.144], [0.71, 0.04, 11.235], [0.845, 3.626, 10.078], [0.167, 6.698, 8.53], [8.772, 8.165, 7.294], [3.753, 8.69, 8.971], [3.056, 10.1, 9.347], [9.89, 0.076, 7.717], [7.204, 6.293, 13.77], [4.222, 0.488, 10.003], [0.75, 8.021, 7.734], [0.14, 7.578, 11.588], [2.386, 6.054, 12.993], [2.434, 0.303, 8.03], [7.156, 8.849, 10.545], [7.553, 7.931, 11.791], [2.27, 3.716, 10.882], [3.328, 4.548, 9.923], [5.025, 7.752, 8.554], [9.002, 6.321, 5.325], [6.328, 1.889, 10.266], [10.246, 2.674, 7.867], [7.713, 2.687, 11.256], [6.013, 2.256, 8.701], [6.961, 3.991, 11.737], [3.163, 4.462, 7.106], [10.27, 2.557, 9.559], [9.65, 6.844, 12.659], [6.269, 10.005, 11.209], [3.552, 1.296, 5.786], [1.809, 5.321, 6.804], [1.009, 0.694, 12.633], [9.44, 5.14, 6.354], [1.423, 5.681, 8.357], [2.34, 0.419, 6.42], [8.23, 7.414, 13.264], [8.935, 7.883, 5.685], [7.305, 10.165, 7.271], [1.633, 7.22, 12.093], [8.02, 1.661, 12.4], [4.047, 4.688, 8.498], [1.264, 8.144, 6.184], [5.156, 1.198, 7.804], [0.493, 4.634, 6.084], [6.181, 7.835, 9.69], [5.279, 0.808, 11.134], [0.037, 1.063, 10.138], [9.471, 5.82, 7.831], [0.996, 1.225, 6.014], [10.416, 8.448, 5.281], [8.461, 8.653, 14.263], [2.024, 6.709, 5.938], [6.22, 2.295, 5.676], [6.49, 9.203, 6.223], [7.465, 2.416, 7.992], [5.609, 8.139, 7.078], [10.344, 7.037, 10.062], [2.268, 9.375, 5.897], [8.814, 2.998, 10.126], [5.518, 10.246, 5.488], [4.629, 5.022, 23.638], [2.319, 0.266, 15.512], [7.114, 10.271, 21.87], [8.588, 3.272, 23.257], [9.836, 6.841, 19.316], [6.03, 8.514, 20.006], [2.046, 4.632, 12.238], [1.864, 3.268, 21.872], [4.631, 8.52, 23.635], [7.111, 3.273, 21.875], [9.836, 3.28, 21.67], [4.632, 1.521, 23.635], [5.425, 8.888, 15.2], [5.999, 5.022, 22.165], [4.589, 10.274, 21.678], [5.879, 6.611, 17.534], [8.512, 6.361, 17.886], [1.864, 6.768, 21.874], [2.189, 1.516, 23.685], [9.884, 1.524, 23.624], [0.461, 1.574, 20.062], [0.75, 5.019, 22.157], [10.148, 0.385, 17.139], [7.443, 8.523, 23.686], [2.188, 5.016, 23.687], [2.629, 3.245, 16.069], [3.645, 1.278, 17.587], [6.01, 1.368, 20.071], [1.622, 1.39, 16.961], [0.753, 8.518, 22.154], [4.585, 6.774, 21.679], [6.03, 5.169, 20.083], [1.63, 10.2, 18.345], [8.089, 1.188, 15.328], [8.862, 2.023, 16.855], [3.253, 7.083, 19.243], [4.331, 10.226, 16.38], [0.754, 1.518, 22.154], [7.444, 1.521, 23.685], [6.042, 10.058, 17.659], [8.012, 3.951, 19.025], [10.258, 10.368, 19.227], [6.011, 3.23, 19.45], [2.189, 8.52, 23.685], [0.635, 6.908, 17.74], [7.113, 6.771, 21.875], [1.866, 10.269, 21.868], [4.556, 2.916, 16.654], [8.635, 9.015, 18.991], [4.5, 3.87, 18.418], [9.882, 5.024, 23.631], [9.805, 3.236, 19.62], [9.884, 8.52, 23.626], [8.59, 6.77, 23.258], [4.584, 3.277, 21.68], [9.836, 6.772, 21.669], [7.442, 5.021, 23.688], [3.334, 3.267, 23.264], [8.59, 10.27, 23.255], [6.001, 1.521, 22.163], [9.839, 10.272, 21.669], [3.336, 10.268, 23.261], [3.313, 8.424, 16.757], [7.211, 4.907, 17.296], [0.178, 2.3, 15.495], [5.137, 6.829, 19.454], [3.336, 6.768, 23.264], [6.002, 8.522, 22.163], [6.96, 10.234, 19.36], [0.123, 5.069, 19.913], [0.561, 8.445, 19.911], [2.034, 8.208, 18.273], [2.858, 1.89, 13.623], [8.563, 1.225, 18.94], [8.612, 4.101, 16.097], [3.978, 6.359, 13.011], [6.65, 0.003, 13.855], [4.489, 6.782, 15.401], [2.86, 2.334, 11.267], [1.95, 5.972, 14.549], [0.639, 4.565, 16.049], [7.202, 3.462, 14.168], [5.815, 5.984, 11.613], [6.616, 2.77, 17.465], [0.189, 3.033, 17.854], [10.235, 0.05, 14.501], [5.003, 1.376, 15.315], [7.602, 8.382, 16.665], [5.633, 4.551, 15.767]]}, "run_times": ["melt and quench of 2 cells with the learned potential PET-MAD, 64 runs (161 atoms): 2,054 to 5,359 s each on 4 vCPUs (AMD EPYC, Intel Xeon).", "r²SCAN relaxation, 128 runs (161 atoms): 134 to 1,491 s each on 16 vCPUs (AMD EPYC, Intel Xeon).", "HSE06 single point, 4 runs (161 atoms): 350 to 534 s each on 16 vCPUs (AMD EPYC)."]}